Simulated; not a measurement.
{"formula": "Hf2TcIr", "space_group": "Fm-3m", "property": "relaxed structure and formation energy", "method": {"name": "r²SCAN", "program": "our DFT code", "known_error": "On alloys and other crystals with few anions or none in our tests, it missed measured formation enthalpies by 0.05 eV per atom and volumes by 1.5% on average. Its competing phases and elements may have used any of our builds. Put on one zero, their energies agreed within 0.13 meV per atom in nine of ten, but about one magnetic run in fifty ended in another state."}, "notes": ["A learned potential took the relaxation's first steps, and DFT finished it. No distortion of lower symmetry was looked for, except any that an order of spins or orbitals brings, so the crystal may be unstable against one.", "The values with spin–orbit coupling rest on a further run, with no atom moved. All the others leave it out. In our tests on six compounds, our DFT code and VASP differed by 0.01 eV per atom on average in the coupling's effect on the formation energy.", "The hull is built from a list of measured and predicted phases of these elements, in the same method. Most of those were relaxed by a learned potential and then loosely by DFT, which in a few left the potential's cell as it was.", "In our tests the cohesive energies of 22 transition metals missed by 0.4 eV per atom on average, and a compound carries its elements' errors in proportion.", "The density takes Tc's mass number as 98.", "The states at the Fermi level are averaged over about 0.1 eV.", "The formation energy is relative to hcp Hf, hcp Tc and fcc Ir.", "Our list of phases has no other structure of this formula, so none was compared.", "The relaxed crystal is itself among the listed phases, one from the Materials Project.", "Technetium has no stable isotope, so this crystal is radioactive."], "structure": {"cell": {"a": 6.498}, "sites": [["Hf", "8c", 0.25, 0.25, 0.25], ["Tc", "4a", 0, 0, 0], ["Ir", "4b", 0.5, 0.5, 0.5]], "relaxed_in": "r²SCAN", "before_relaxation": {"source": "a calculated one from the Materials Project", "space_group": "Fm-3m", "cell": {"a": 6.488}, "sites": [["Hf", "8c", 0.25, 0.25, 0.25], ["Tc", "4a", 0, 0, 0], ["Ir", "4b", 0.5, 0.5, 0.5]]}}, "values": {"formation_energy_eV_per_atom": -0.926, "energy_above_hull_meV_per_atom": 0, "cohesive_energy_eV_per_atom": 7.45, "band_gap_eV": 0.0, "states_at_fermi_level_per_eV_per_atom": 0.15, "unenhanced_sommerfeld_coefficient_mJ_per_K2_per_mol_of_atoms": 0.35, "density_g_per_cm3": 15.66, "volume_Å3_per_atom": 17.15, "magnetic_order": "none", "formation_energy_with_spin_orbit_eV_per_atom": -0.938, "band_gap_with_spin_orbit_eV": 0.0, "states_at_fermi_level_with_spin_orbit_per_eV_per_atom": 0.13, "dimensions_of_bonding": 3, "is_polar": false, "nearest_neighbours_Å": {"Hf–Ir": 2.81, "Hf–Tc": 2.81}, "neighbours": {"Hf": "4 Tc at 2.81 Å, 4 Ir at 2.81 Å and 6 Hf at 3.25 Å", "Tc": "8 Hf at 2.81 Å and 6 Ir at 3.25 Å", "Ir": "8 Hf at 2.81 Å and 6 Tc at 3.25 Å"}, "lowest_mixture_of_other_formulas": [{"formula": "Hf4Tc3Ir", "space_group": "I4/mmm", "share_of_atoms": 0.667, "formation_energy_eV_per_atom": -0.73, "structure_is_by_analogy": true}, {"formula": "HfIr", "space_group": "Cmcm", "share_of_atoms": 0.333, "formation_energy_eV_per_atom": -1.053, "structure_is_by_analogy": true}], "energy_above_that_mixture_meV_per_atom": -88}, "notes_on_the_results": {"notes": ["No lower state came from starting with parallel spins.", "Its electrons could fill whole bands, but these overlap the next by at least 0.75 eV."]}, "run_times": {"relaxation_and_ground_state": ["Our DFT code, r²SCAN single point, 4 runs (4 atoms): from 3 s (5×5×5 k-mesh, spin-polarised) to 8 s (8×8×8 k-mesh, spin-polarised, light settings) on 4 vCPUs, summing to 21 s.", "Our DFT code, r²SCAN relaxation, 2 runs (4 atoms): 9 s (8×8×8 k-mesh, 3 steps) and 9 s (15×15×15 k-mesh, 5 steps) on 4 vCPUs.", "Our DFT code, r²SCAN single point with band energies (4 atoms, 9×9×9 k-mesh, bands at 108 k-points): 9 s on 4 vCPUs (Intel Xeon 6975P-C).", "Our DFT code, r²SCAN single point with density of states (4 atoms, 2,000 k-points): 9 s on 4 vCPUs (AMD EPYC 9R45).", "Our DFT code, r²SCAN+SOC single point with density of states (4 atoms, 2,000 k-points): 28 s on 4 vCPUs (Intel Xeon 6975P-C).", "Together these used 5.7 vCPU-minutes."]}}